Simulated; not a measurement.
{"formula": "Nb12AuGa3", "space_group": "Pmmm", "property": "orbital make-up of the electronic states", "method": {"name": "r²SCAN, with Löwdin's projections of the states", "program": "our DFT code", "known_error": "In our tests on 61 crystals, our DFT code and VASP agreed within 0.05 eV on a centre and 1 point on a share nine times in ten, but another choice of orbitals often changes a share by 10 to 60% of itself, and typically moves a centre by 0.1 eV, or by 0.3 for an early metal's d and 0.7 for a metal's p."}, "notes": ["Our DFT code projects the states on free atoms' orbitals, made orthogonal by Löwdin's method, and our own script averages over energy, so counts and shares are approximate.", "A shell's centre is the mean energy of the middle 80% of its filled states, over all its element's atoms, and its marks are the means around their 10% and 90% points. Its count includes its share of the bonds, so a formally empty shell has one too.", "Energies are from the Fermi level, and states are counted down to −12 eV, or −17 for Nb 4d, Ga 4s and Ga 4p. A shell may have gaps between its marks, so its centre is a mean and needn't be a level. Weight in a distant band can pull a mark far out, and the centre too.", "Densities of states are of both spins, and are converged to about 5%, except beside narrow peaks and in dips. Those at the Fermi level are averaged over about 0.1 eV, so beside a steep edge they take in its tail.", "The rest of the states lies in shells that aren't named, such as most elements' outer s, or in no orbital, as between the atoms. Most metals' empty p shells aren't projected on, so their neighbours' counts and shares take in part of that weight.", "These states are calculated without spin–orbit coupling, which would split Au 5d."], "caution": "The crystal's structure or ground state is in some doubt; see the notes after the results.", "structure": {"cell": {"a": 5.169, "b": 5.184, "c": 10.357}, "sites": [["Nb", "2m", 0, 0.2511, 0], ["Nb", "2n", 0, 0.249, 0.5], ["Nb", "2s", 0.5, 0, 0.1219], ["Nb", "2s", 0.5, 0, 0.3723], ["Nb", "4x", 0.2498, 0.5, 0.2524], ["Au", "1f", 0.5, 0.5, 0], ["Ga", "1h", 0.5, 0.5, 0.5], ["Ga", "2q", 0, 0, 0.2514]], "relaxed_in": "r²SCAN", "starting_structure": "a calculated one from the Alexandria database"}, "values": {"filled_shells": {"Nb 4d": {"electrons_per_atom": 4.3, "centre_eV": -1.94, "lower_mark_eV": -4.4, "upper_mark_eV": -0.3}, "Au 5d": {"electrons_per_atom": 9.3, "centre_eV": -5.9, "lower_mark_eV": -6.1, "upper_mark_eV": -4.4}, "Ga 4s": {"electrons_per_atom": 1.0, "centre_eV": -7.09, "lower_mark_eV": -7.9, "upper_mark_eV": -3.9}, "Ga 4p": {"electrons_per_atom": 2.3, "centre_eV": -2.74, "lower_mark_eV": -4.3, "upper_mark_eV": -0.9}}, "states_at_the_fermi_level_per_eV_per_atom": 1.39, "mean_states_per_eV_per_atom_in_ranges_from_the_fermi_level": {"−1.5 to 0 eV": 0.89, "−0.3 to 0 eV": 1.1, "0 to 0.3 eV": 1.34, "0 to 1.5 eV": 0.64}, "shares_at_the_fermi_level_percent": {"Nb 4d": 85, "Ga 4p": 5, "Au 5d": 2, "Ga 4s": 1, "the rest": 8}, "states_at_the_fermi_level_per_eV_per_atom_of_its_element": {"Nb 4d": 1.57, "Au 5d": 0.34, "Ga 4s": 0.045, "Ga 4p": 0.38}}, "ground_state": {"method": "r²SCAN", "program": "our DFT code", "energy_above_hull_meV_per_atom": 37, "magnetic_order": "ferromagnetic", "kind_of_order_is_decided_in_this_method": false}, "notes_on_the_results": {"notes": ["Within 1.5 eV of the Fermi level the density of states, per eV and atom and averaged over about 0.1 eV, is highest (1.45) at +0.05 eV. It stays above half of that from −0.62 to +0.42 eV. Within 1.5 eV of the Fermi level it is lowest (0.32) at −0.80 eV.", "The remaining notes are on the crystal's structure and ground state.", "The magnetic order is undecided, since the lowest states are too close to rank with confidence. DFT often gives a metal weak moments that the real one lacks, so this one's may not be real."]}, "run_times": {"this_property": ["Our DFT code, r²SCAN single point with density of states (16 atoms, 196 k-points, 1,183-point k-mesh for the density of states, spin-polarised): 91 s on 16 vCPUs (AMD EPYC)."]}}